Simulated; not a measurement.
{"formula": "TmCd", "space_group": "Pm-3m", "property": "sound speeds, the Debye temperature, and rough estimates of the thermal conductivity", "method": {"name": "Christoffel's equation for sound, starting from the crystal as relaxed in LDA", "program": "dft", "run_in": "LDA", "by_quantity": ["Debye temperature, longitudinal speed of sound, transverse speed of sound: LDA, from the elastic constants"], "in_general": "The elastic constants, from strained cells in the ground state's own method, give the speeds and the Debye temperature. Cahill's model gives the conductivity of a glass, and Slack's formula a rough one for the crystal, with no scattering calculated and the anharmonicity guessed from Poisson's ratio. In our test on 51 measured crystals, with r²SCAN's elastic constants, Slack's was typically off by a factor of 2.6, either way. The ground state's own program gives the stresses. Our own scripts fit the elastic constants to them, and apply the published formulas.", "caveats": ["Our PAW files hold the 4f electrons of Tm in the core, as those of a trivalent ion, so its 4f moments and levels are left out unless a method treats that shell by name."]}, "values": {"longitudinal_sound_speed_of_a_polycrystal_in_km/s": 3.4, "shear_sound_speed_of_a_polycrystal_in_km/s": 1.74, "Debye_mean_of_the_sound_speeds_in_km/s": 1.89, "highest_sound_speed_in_any_direction_in_km/s": 3.77, "lowest_sound_speed_in_any_direction_in_km/s": 1.18, "acoustic_impedance_of_a_polycrystal_in_MRayl": 34.6, "Debye_temperature_from_the_elastic_constants_in_K": 199, "least_lattice_thermal_conductivity_at_300_K_by_Cahill's_model_in_W/(m_K)": 0.46, "lattice_thermal_conductivity_at_300_K_by_Slack's_formula_in_W/(m_K)": null}, "structure": {"cell": {"a": 3.58}, "sites": [["Tm", "1a", 0, 0, 0], ["Cd", "1b", 0.5, 0.5, 0.5]], "relaxed_in": "LDA", "starting_structure": "a measured one from the Crystallography Open Database"}, "notes_on_the_results": {"notes": ["Sound, from the elastic constants by the DFT code's LDA: in a polycrystal 3.40 km/s lengthwise and 1.74 in shear, from a bulk modulus of 76.8 GPa, a shear modulus of 30.7 GPa and a density of 10.18 g/cm³. Its acoustic impedance is 34.6 MRayl.", "The three waves' speeds in km/s are 3.07, 2.24 and 2.24 along a. Over all directions they range from 1.18 to 3.77.", "Debye temperature: 199 K, from a mean speed of 1.89 km/s, which is over the single crystal's directions and weights the slowest waves most.", "Cahill's model gives 0.46 W/(m K) at 300 K for the conductivity that its lattice would have as a glass, which is roughly the least that it could have.", "In LDA it is a metal, whose electrons carry and scatter heat, so Slack's estimate is left out."]}, "run_times": {"this_calculation": ["LDA relaxation in a fixed cell for the elastic constants, 2 runs (2 atoms, 23×23×23 k-mesh, 1 step): 7 s each on 16 vCPUs."]}}